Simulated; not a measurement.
{"material": "amorphous SiO₂/largely crystalline HfO₂ with an oxide layer of 50% B and 50% Ra", "family": "dipole layers between amorphous silica and largely crystalline hafnia", "design": {"dopant": "Ra", "codopant": "B", "share": 50}, "added_cations_1e14_per_cm2": {"B": 3.63, "Ra": 3.63}, "method": "Learned potentials made this structure. NEP89 quenched the two films, and PET-MAD relaxed them, and then, with every mass set to 25 u, melted the middle of the stack at 5000 K, held it at 3200 K for 4.5 ps, cooled it to 1400 K in 9 ps and then to 100 K, and relaxed it. r²SCAN at 500 eV (PAW, Γ point, dipole correction) then relaxed it for up to 12 steps, towards 0.12 eV/Å. Atoms tagged 0 stayed where the potentials put them, and those tagged 2 moved as one body. The undoped stacks' and crystalline oxides' values were calculated beforehand in the DFT code, with the same PAW files. A threshold shift is the vacuum step of a blank, which is the same stack with a layer of HfO₂, less this stack's.", "check_against_measurements": "This method missed its check: for six elements, differences between mean shifts were 0.32 V off, where 0.25 was allowed and predicting no change gives 0.44. That supports a large change's direction, and not its size. The other quantities are unchecked. No measured shift was compared for B. No measured shift was compared for Ra.", "limits": "There is no silicon channel, gate metal or fixed charge, and the layer was put at the interface by hand. The potentials have no explicit long-range electrostatics. PET-MAD's energies favour large dipoles more than r²SCAN's do, so it probably exaggerates differences between layers. The slab's free faces can set its gap. The melt's height is fixed by an assumed volume for each oxide, which the added thickness mostly repeats.", "note": "This is one small glass. Its step scatters from glass to glass by 0.6 to 1.2 V, depending on the layer, so only the mean of many is a prediction. A state's shares are as the DFT code divides it among the atoms, and another division would give other shares.", "zero_of_the_shifts": "The blank only adds HfO₂ to HfO₂, which should shift nothing, yet its vacuum step lies 0.26 ± 0.05 V from that of the stack with no layer, for an unknown cause. So the zero of these shifts is unsure by about that much, and those from the blank were mostly more negative than the measured ones.", "threshold_shift_of_all_cells_V": {"mean": -0.933, "standard_error": 0.08, "cells": 128, "mean_from_the_stack_with_no_layer": -0.669}, "r2SCAN": {"vacuum_step_hafnia_less_silica_eV": -0.452, "slab_gap_eV": 3.744, "highest_filled_state_shares": {"O": 0.92, "Si": 0.0, "Hf": 0.01, "Ra": 0.05, "B": 0.02}, "lowest_empty_state_shares": {"O": 0.57, "Si": 0.1, "Hf": 0.26, "Ra": 0.05, "B": 0.01}, "threshold_shift_V": -1.049, "largest_force_left_eV_per_angstrom": 0.067, "dopants": {"B": {"effective_coordination_number": 2.88, "oxygen_bond_angstrom": 1.377, "share_of_its_oxygens_on_Si": 0.25, "share_of_its_oxygens_on_Hf": 0.58}, "Ra": {"effective_coordination_number": 6.41, "oxygen_bond_angstrom": 2.885, "share_of_its_oxygens_on_Si": 0.18, "share_of_its_oxygens_on_Hf": 0.73}}, "Si_O_Si_bridges": 46, "oxygens_on_one_Si": 4, "O_O_bonds": 0}, "structure_from_the_learned_potentials": {"cell_angstrom": [10.5, 10.5, 29.0], "elements": "O Si O O O O Si O O O Si O O O Si O O Si O Si O Si O O O Si O Si Si O Si Si O O O O Si O O O O O Si O O O O O Si Si Si Si O O O O O O O O Si O O Si Si Si O O Si O Si O O Hf O Hf Hf Hf Hf O Hf O Hf Hf O O Hf O Hf O Hf O Hf O O Hf O O O Hf O Hf O O O O O O O O O O Hf O O O O O O O O O O O Hf Hf Hf O Hf O O Hf O O O O Hf O Hf O Hf O O O O Ra O B O O O Ra Ra B B O Ra O O B O O", "tags": "010100001001101001000101011101000010001111011110110101011011111010010011112211221221121212112222111112212221122121222111122212211112121112222121111111111111111111", "positions_angstrom": [[2.121, 7.28, 5.056], [6.615, 9.422, 9.49], [10.264, 1.556, 7.79], [4.492, 0.399, 16.4], [2.691, 8.242, 7.545], [8.355, 8.876, 6.61], [4.831, 10.38, 5.939], [0.05, 10.174, 5.83], [6.256, 1.654, 11.841], [6.27, 8.581, 8.178], [0.687, 0.964, 6.567], [2.647, 9.074, 10.802], [1.36, 2.506, 9.818], [10.127, 7.461, 5.427], [1.412, 8.083, 11.024], [0.096, 8.623, 7.842], [5.405, 4.219, 6.205], [5.272, 5.555, 10.05], [1.073, 3.748, 7.395], [0.381, 2.865, 8.55], [3.674, 9.359, 5.361], [9.22, 3.85, 10.74], [3.021, 3.514, 5.532], [8.078, 8.795, 9.89], [0.8, 4.905, 5.072], [5.623, 3.138, 12.047], [5.868, 5.19, 15.029], [3.299, 1.501, 13.039], [0.868, 6.426, 5.639], [5.452, 4.046, 10.716], [1.425, 3.586, 5.82], [3.498, 0.993, 8.162], [4.831, 1.484, 5.465], [4.603, 10.494, 7.532], [6.956, 0.534, 9.533], [6.742, 6.724, 6.448], [9.913, 8.779, 6.38], [4.023, 2.496, 7.764], [3.548, 0.744, 9.747], [2.251, 4.409, 11.504], [8.464, 0.09, 11.68], [8.627, 5.253, 11.266], [6.857, 8.356, 6.692], [3.891, 6.169, 10.634], [1.805, 6.986, 12.154], [9.799, 3.896, 9.229], [6.484, 6.494, 10.622], [1.055, 6.288, 7.258], [2.956, 5.808, 11.937], [7.635, 6.438, 11.76], [1.317, 7.613, 8.148], [8.928, 9.069, 11.242], [0.813, 2.128, 5.417], [0.044, 8.944, 11.253], [2.126, 0.716, 7.309], [3.932, 0.229, 12.285], [1.87, 1.928, 12.403], [6.137, 9.443, 5.696], [8.195, 2.616, 10.665], [1.264, 7.204, 9.683], [3.902, 10.066, 10.814], [10.367, 3.426, 11.809], [4.251, 2.812, 12.843], [5.452, 5.758, 6.819], [7.509, 1.196, 10.912], [3.242, 7.932, 6.027], [4.287, 6.706, 6.212], [5.313, 9.315, 10.491], [4.372, 2.923, 6.221], [5.309, 5.519, 8.425], [1.387, 3.074, 11.359], [6.56, 3.9, 13.141], [9.322, 9.095, 15.519], [7.948, 5.69, 18.686], [2.598, 3.327, 21.923], [4.348, 4.741, 22.409], [4.561, 5.556, 18.24], [9.554, 3.106, 19.783], [4.348, 9.988, 22.423], [6.102, 5.853, 22.129], [6.095, 8.241, 19.775], [9.597, 3.323, 21.927], [0.848, 4.738, 22.409], [2.675, 8.429, 19.868], [0.743, 4.658, 20.261], [2.598, 0.601, 22.127], [9.519, 8.238, 19.787], [4.347, 8.614, 23.895], [0.794, 0.467, 18.591], [7.844, 3.366, 23.882], [4.324, 0.44, 18.456], [3.879, 6.739, 16.68], [9.599, 2.072, 23.511], [2.597, 8.575, 21.939], [4.344, 3.369, 23.88], [0.849, 9.987, 22.423], [9.637, 1.671, 18.36], [9.355, 7.021, 18.198], [6.114, 1.612, 18.259], [3.64, 5.373, 15.304], [8.246, 0.474, 16.498], [7.85, 4.739, 22.413], [0.847, 6.173, 23.94], [6.295, 6.85, 18.112], [4.348, 0.93, 23.94], [6.095, 3.329, 21.925], [6.095, 8.576, 21.94], [0.895, 2.037, 20.052], [7.868, 4.452, 20.32], [0.848, 0.929, 23.941], [0.851, 3.367, 23.88], [4.311, 1.901, 19.956], [2.598, 7.32, 23.519], [4.421, 4.429, 20.148], [7.853, 6.173, 23.943], [9.598, 0.596, 22.132], [6.1, 0.601, 22.129], [0.865, 9.599, 20.253], [6.294, 4.331, 18.241], [6.128, 9.595, 18.275], [2.563, 9.611, 18.255], [9.599, 5.851, 22.125], [9.596, 8.572, 21.938], [4.348, 6.174, 23.939], [6.103, 3.041, 19.819], [7.846, 9.986, 22.425], [6.098, 2.077, 23.51], [1.221, 6.941, 19.579], [2.654, 3.062, 19.765], [7.848, 1.933, 20.076], [6.987, 6.214, 13.236], [2.599, 2.077, 23.509], [7.831, 9.647, 20.254], [2.597, 5.853, 22.124], [3.182, 9.376, 15.06], [4.356, 9.694, 20.232], [7.902, 0.47, 18.61], [7.848, 0.928, 23.945], [9.6, 7.319, 23.519], [0.848, 8.614, 23.895], [6.1, 7.322, 23.52], [4.24, 7.17, 19.614], [7.843, 8.613, 23.896], [7.792, 7.124, 20.193], [9.321, 4.251, 18.127], [1.219, 7.984, 15.959], [1.706, 5.271, 15.302], [1.417, 5.581, 19.467], [9.581, 9.664, 18.436], [3.822, 5.7, 13.266], [0.258, 0.289, 16.482], [6.127, 2.58, 15.862], [0.534, 3.174, 16.082], [3.593, 0.074, 15.379], [6.419, 5.121, 13.821], [2.37, 4.972, 18.679], [6.708, 8.393, 15.816], [8.396, 7.827, 12.15], [2.514, 1.718, 18.151], [9.459, 10.275, 16.163], [4.078, 4.083, 16.77], [3.205, 1.262, 14.627]]}, "structure_after_r2SCAN": {"cell_angstrom": [10.5, 10.5, 29.0], "elements": "O Si O O O O Si O O O Si O O O Si O O Si O Si O Si O O O Si O Si Si O Si Si O O O O Si O O O O O Si O O O O O Si Si Si Si O O O O O O O O Si O O Si Si Si O O Si O Si O O Hf O Hf Hf Hf Hf O Hf O Hf Hf O O Hf O Hf O Hf O Hf O O Hf O O O Hf O Hf O O O O O O O O O O Hf O O O O O O O O O O O Hf Hf Hf O Hf O O Hf O O O O Hf O Hf O Hf O O O O Ra O B O O O Ra Ra B B O Ra O O B O O", "tags": "010100001001101001000101011101000010001111011110110101011011111010010011112211221221121212112222111112212221122121222111122212211112121112222121111111111111111111", "positions_angstrom": [[2.121, 7.28, 5.056], [6.628, 9.352, 9.515], [10.264, 1.556, 7.79], [4.23, -0.262, 16.211], [2.691, 8.242, 7.545], [8.355, 8.876, 6.61], [4.831, 10.38, 5.939], [0.05, 10.174, 5.83], [6.171, 1.537, 11.71], [6.27, 8.581, 8.178], [0.687, 0.964, 6.567], [2.604, 9.038, 10.772], [1.385, 2.489, 9.776], [10.127, 7.461, 5.427], [1.39, 8.025, 11.04], [0.096, 8.623, 7.842], [5.405, 4.219, 6.205], [5.224, 5.477, 10.055], [1.073, 3.748, 7.395], [0.381, 2.865, 8.55], [3.674, 9.359, 5.361], [9.208, 3.762, 10.744], [3.021, 3.514, 5.532], [8.058, 8.676, 9.927], [0.8, 4.905, 5.072], [5.564, 3.01, 12.014], [5.824, 4.816, 15.008], [3.253, 1.355, 13.024], [0.868, 6.426, 5.639], [5.341, 3.948, 10.7], [1.425, 3.586, 5.82], [3.498, 0.993, 8.162], [4.831, 1.484, 5.465], [4.603, 10.494, 7.532], [7.012, 0.443, 9.491], [6.742, 6.724, 6.448], [9.913, 8.779, 6.38], [4.023, 2.496, 7.764], [3.551, 0.703, 9.738], [2.272, 4.326, 11.498], [8.39, -0.031, 11.714], [8.595, 5.146, 11.273], [6.857, 8.356, 6.692], [3.824, 6.115, 10.545], [1.803, 6.904, 12.132], [9.771, 3.854, 9.225], [6.423, 6.369, 10.711], [1.055, 6.288, 7.258], [2.959, 5.743, 11.895], [7.593, 6.292, 11.832], [1.317, 7.613, 8.148], [8.879, 8.943, 11.303], [0.813, 2.128, 5.417], [-0.001, 8.834, 11.317], [2.126, 0.716, 7.309], [3.955, 0.122, 12.269], [1.879, 1.802, 12.302], [6.137, 9.443, 5.696], [8.223, 2.496, 10.678], [1.233, 7.187, 9.671], [3.887, 9.997, 10.788], [10.382, 3.348, 11.772], [4.24, 2.669, 12.913], [5.452, 5.758, 6.819], [7.5, 1.096, 10.898], [3.242, 7.932, 6.027], [4.287, 6.706, 6.212], [5.302, 9.253, 10.475], [4.372, 2.923, 6.221], [5.309, 5.519, 8.425], [1.398, 3.007, 11.337], [6.6, 3.691, 13.052], [8.986, 8.508, 15.22], [7.652, 4.949, 18.543], [2.289, 2.522, 21.762], [4.039, 3.937, 22.248], [4.264, 4.848, 18.059], [9.239, 2.343, 19.621], [4.039, 9.184, 22.261], [5.793, 5.049, 21.967], [5.783, 7.474, 19.611], [9.288, 2.519, 21.766], [0.539, 3.934, 22.248], [2.357, 7.68, 19.686], [0.484, 3.873, 20.102], [2.289, -0.203, 21.965], [9.216, 7.487, 19.611], [4.038, 7.81, 23.733], [0.461, -0.284, 18.389], [7.535, 2.561, 23.72], [4.037, -0.309, 18.284], [3.623, 6.163, 16.554], [9.29, 1.268, 23.349], [2.288, 7.771, 21.778], [4.036, 2.565, 23.718], [0.54, 9.182, 22.261], [9.303, 0.908, 18.243], [9.051, 6.277, 18.039], [5.803, 0.88, 18.104], [3.516, 4.907, 15.086], [7.88, -0.241, 16.369], [7.541, 3.934, 22.251], [0.539, 5.369, 23.778], [5.99, 6.113, 17.989], [4.04, 0.126, 23.778], [5.786, 2.524, 21.764], [5.787, 7.772, 21.778], [0.6, 1.252, 19.879], [7.548, 3.68, 20.164], [0.54, 0.124, 23.779], [0.542, 2.563, 23.718], [3.999, 1.123, 19.804], [2.289, 6.516, 23.357], [4.096, 3.661, 19.973], [7.545, 5.368, 23.781], [9.289, -0.209, 21.97], [5.791, -0.203, 21.967], [0.553, 8.818, 20.084], [5.976, 3.592, 18.077], [5.787, 8.858, 18.139], [2.258, 8.885, 18.081], [9.29, 5.047, 21.963], [9.287, 7.768, 21.776], [4.039, 5.37, 23.777], [5.791, 2.284, 19.648], [7.538, 9.182, 22.263], [5.79, 1.272, 23.348], [0.958, 6.149, 19.396], [2.347, 2.283, 19.62], [7.519, 1.17, 19.929], [6.999, 5.988, 13.318], [2.29, 1.273, 23.347], [7.518, 8.868, 20.085], [2.288, 5.049, 21.962], [2.747, 9.088, 14.685], [4.036, 8.922, 20.077], [7.578, -0.274, 18.456], [7.54, 0.123, 23.783], [9.291, 6.515, 23.357], [0.539, 7.81, 23.733], [5.791, 6.518, 23.358], [3.92, 6.408, 19.462], [7.534, 7.809, 23.734], [7.497, 6.354, 20.055], [9.042, 3.521, 18.014], [0.913, 7.477, 15.625], [1.625, 4.737, 14.876], [1.132, 4.797, 19.282], [9.275, 8.915, 18.27], [3.916, 5.63, 13.155], [-0.103, -0.368, 16.32], [5.928, 1.991, 15.75], [0.788, 2.622, 16.121], [3.311, -0.349, 15.178], [6.419, 4.845, 13.826], [2.045, 4.17, 18.45], [6.316, 7.804, 15.671], [8.334, 7.692, 12.178], [2.225, 1.012, 17.962], [9.103, 9.627, 15.957], [3.797, 3.506, 16.479], [3.08, 1.003, 14.578]]}, "run_times": ["melt and quench of 2 cells with the learned potential PET-MAD, 64 runs (162 atoms): 3,363 to 5,382 s each on 4 vCPUs (AMD EPYC).", "r²SCAN relaxation, 128 runs (162 atoms): 277 to 1,927 s each on 16 vCPUs (AMD EPYC, Intel Xeon).", "HSE06 single point, 4 runs (162 atoms): 402 to 919 s each on 16 vCPUs (AMD EPYC, Intel Xeon)."]}